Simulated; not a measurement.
{"formula": "Sc5CuAl4", "space_group": "P4/mmm", "property": "plasma frequency and Fermi velocity", "method": {"name": "r²SCAN", "program": "The DFT code and BoltzTraP2 26.3.1", "known_error": "In our tests on 28 metals, its plasma frequencies missed the measured ones by 13% in the median and were mostly too high, most of all in the magnets Fe and FeSn, at 1.7 and 2.6 times the measured."}, "notes": ["BoltzTraP2 interpolated the bands from 1848 irreducible k-points. The sums over the Fermi surface are at 300 K, without spin–orbit coupling. The plasma frequency is Drude's, unscreened. All electrons are taken to have one mean free path λ, which isn't calculated. Correlations that make electrons heavier are left out.", "These are the figures of the magnetic order that is given, and can change much with that order."], "caution": "The crystal's structure or ground state is in some doubt; see the notes after the results.", "values": {"plasma_frequency_eV": 3.24, "rms_fermi_velocity_1e5_m_per_s": 3.73, "resistivity_times_mean_free_path_1e-16_ohm_m2": 19.7, "lowest_plasma_frequency_eV": 2.88, "highest_plasma_frequency_eV": 3.41, "resistivity_times_mean_free_path_along_best_axis_1e-16_ohm_m2": 18.5, "resistivity_times_mean_free_path_along_worst_axis_1e-16_ohm_m2": 22.7, "spin_polarisation_of_current_percent": 8}, "structure": {"cell": {"a": 3.171, "c": 18.794}, "sites": [["Sc", "1a", 0, 0, 0], ["Sc", "2g", 0, 0, 0.2063], ["Sc", "2g", 0, 0, 0.4124], ["Cu", "1d", 0.5, 0.5, 0.5], ["Al", "2h", 0.5, 0.5, 0.1035], ["Al", "2h", 0.5, 0.5, 0.3103]], "relaxed_in": "r²SCAN", "starting_structure": "a calculated one from the Alexandria database"}, "ground_state": {"method": "r²SCAN", "program": "dft", "energy_above_hull_meV_per_atom": 24, "magnetic_order": "ferrimagnetic", "kind_of_order_is_decided_in_this_method": false}, "notes_on_the_results": {"notes": ["The plasma frequency is 3.41 eV in the ab plane and 2.88 along c, with a root mean square of 3.24.", "The resistivity times λ is 18.5 × 10⁻¹⁶ Ω m² in the ab plane and 22.7 along c, with a harmonic mean of 19.7.", "The mean plasma frequency is 2.20 eV for the spin of the positive moments and 2.39 eV for the spin of the negative moments, which add in squares. In these sums the two spins have 0.32 and 0.23 states per eV and atom, with root-mean-square velocities of 3.30 and 4.25 × 10⁵ m/s. With one relaxation time, the current's spin polarisation is 8%, in favour of the spin of the negative moments.", "The remaining notes are on the crystal's structure and ground state.", "The magnetic order is undecided, since the lowest states are too close to rank with confidence. DFT often gives a metal weak moments that the real one lacks, so this one's may not be real."]}, "run_times": {"this_property": ["r²SCAN single point with band energies, 11 runs (10 atoms, 484 k-points, spin-polarised): from 14 s (bands at 63 k-points) to 37 s (bands at 720 k-points) on 16 vCPUs (AMD EPYC), summing to 4.9 min.", "BoltzTraP2, band interpolation and Boltzmann transport, 5 runs (10 atoms, 18 bands): from 7 s (63 irreducible k-points) to 32 s (1,848 irreducible k-points) on 4 vCPUs (Intel Xeon), summing to 70 s.", "Together these used 83 vCPU-minutes."]}}